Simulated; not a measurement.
{"formula": "Zn17Al2", "space_group": "R-3m", "property": "optical response and colour of a metal", "method": {"name": "r²SCAN", "program": "dft", "known_error": "In our tests on 21 metals, its reflectance near 633 nm missed the measured one by 4 percentage points in the median, but by 19 to 28 in copper, TiN and AuAl₂, and in an earlier test by 38 in VN."}, "notes": ["The spectrum is that of independent particles, without local fields or spin–orbit coupling. The free electrons' damping isn't calculated, but taken as 0.1 eV. The transitions between bands are smeared by 0.1 eV, and their lifetimes, which would smooth peaks and dips, are left out.", "A reflectance is a flat surface's at normal incidence, and the colour is that of its mirror reflection in daylight. They and ε are means over polarisations. The film is free-standing and has that mean ε, and the sunlight is AM1.5G. The sphere is far smaller than the wavelength, and a value for a range is a mean over photon energy.", "The lowest plasmon is taken as the first energy at which ε₁ rises through zero with an ε₂ under 2, or under 5 if that zero is sharp. The strongest peak of energy loss can lie far higher. Over 8 eV ε₁ often grazes zero, so the plasmon can be many eV wide, and another zero could have counted. Its energy hasn't been tested against measurement."], "structure": {"cell": {"a": 8.632, "c": 13.685}, "sites": [["Zn", "6c", 0, 0, 0.0878], ["Zn", "9d", 0.5, 0, 0.5], ["Zn", "18f", 0.3405, 0, 0], ["Zn", "18h", 0.1642, 0.8358, 0.5033], ["Al", "6c", 0, 0, 0.2803]], "relaxed_in": "r²SCAN", "starting_structure": "a calculated one from the Alexandria database"}, "values": {"unscreened_plasma_energy_of_free_electrons_eV": 6.5, "least_unscreened_plasma_energy_over_polarisations_eV": 5.57, "polarisation_of_plasmon_and_onset": "across c", "lowest_plasmon_eV": 12.42, "interband_onset_eV": null, "reflectance_percent": {"450 nm": 84, "550 nm": 84, "633 nm": 83, "650 nm": 83}, "permittivity_at_633_nm": {"ε1": -37, "ε2": 28}, "interband_ε2": {"0.5 eV": 224, "0.75 eV": 122, "1 eV": 74, "1.25 eV": 49, "1.5 eV": 42, "2 eV": 26, "3 eV": 8.4, "5 eV": 1.9}, "plasmonic_quality_−ε1/ε2_at_633_nm": 1.3, "colour_CIELAB": {"L*": 93, "a*": 0, "b*": 0, "C*": 0}, "sunlight_absorbed_by_an_opaque_piece_percent": 15, "daylight_through_a_10_nm_film_percent": 11, "width_of_hyperbolic_range_eV": 0.0, "absorption_of_a_small_sphere_in_water_um2_per_um3": {"400 to 700 nm": 5.2, "700 to 1350 nm": 1.5}, "mean_interband_ε2_from_800_to_2500_nm": 90}, "ground_state": {"method": "r²SCAN", "program": "dft", "energy_above_hull_meV_per_atom": 113, "magnetic_order": "none"}, "notes_on_the_results": {"notes": ["The free electrons' plasma energy is 6.50 eV (6.9 across c and 5.6 along c). The plasmon is given for light polarised across c, where the crystal conducts best. With the transitions between bands, the lowest plasmon lies at 12.42 eV, where that polarisation's ε₁ rises through zero and ε₂, with the free electrons' part, is 0.67.", "For light polarised across c, the ε₂ of the transitions between bands is already over 1 at 0.3 eV, the lowest energy that is looked at, so no onset is given. A clear window, in which it stays under 1 just above the plasmon, is looked for only where the plasmon lies under 5 eV.", "The absorption of a small sphere of it in water has no strong, clear peak between 0.5 and 5 eV, but rises to 74 μm² per μm³ by 5 eV. The sphere's plasmon needs ε₁ near −3.5 and a small ε₂."]}, "run_times": {"this_property": ["r²SCAN single point with independent-particle optics (19 atoms, 200 k-points, 196 bands, k·p interpolation between the k-points): 3.3 min on 4 vCPUs (Intel Xeon)."]}}